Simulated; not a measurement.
{"formula": "Gd0.75Y0.25TaO4", "space_group": "C2/c", "property": "random alloy", "of": {"alloy": "Gd1-xYxTaO4", "x": 0.25}, "method": {"name": "r²SCAN on a special quasirandom cell of 96 atoms, at 0 K and without the entropy of mixing; the gap is HSE06's without spin–orbit coupling, from that cell's highest filled level to its lowest empty one", "program": "The DFT code, and icet 4.0 for the arrangement"}, "notes": ["The gap is that of one small arrangement, whose outermost levels may lie on a few atoms, so it can differ in a larger cell.", "In our tests two codes' mixing energies differed by up to 1.3 meV per atom, which here would be 0.04 eV in the interaction parameter.", "r²SCAN can choose the wrong magnetic order for an end member, or give one to a crystal that really has none.", "The cell holds only 4 Y atoms, so it is a rough stand-in for a random alloy.", "The distances are means over each shared site's 8 nearest atoms.", "Our list of phases has no other structure of this formula, so none was compared."], "values": {"band_gap_eV": 5.73, "mixing_energy_meV_per_atom": 0.5, "interaction_parameter_eV_per_shared_site": 0.017, "formation_energy_eV_per_atom": -3.52, "net_spin_moment_μB_per_atom": 0.0, "mean_sizes_of_spin_moments_in_atomic_spheres_μB": {"Gd": 6.87}, "density_g_per_cm3": 8.5, "volume_Å3_per_atom": 12.54, "volume_above_vegards_law_percent": 0.0, "mean_nearest_neighbour_distances_Å": {"Gd–O": 2.4, "Y–O": 2.37}}, "structure": {"cell": {"a": 7.037, "b": 11.06, "c": 5.08, "beta": 130.42}, "sites": [[{"Gd": 0.75, "Y": 0.25}, "4e", 0, 0.1317, 0.25], ["Ta", "4e", 0, 0.6009, 0.25], ["O", "8f", 0.1554, 0.2913, 0.6607], ["O", "8f", 0.2401, 0.4685, 0.2086]], "relaxed_in": "r²SCAN", "starting_structure": "one between the relaxed GdTaO4 and YTaO4, both begun in the structure of GdTaO4, which is a calculated one from the Materials Project"}, "ground_state": {"method": "r²SCAN", "program": "dft", "energy_above_hull_meV_per_atom": 5}, "notes_on_the_results": {"notes": ["Among measured and predicted phases the hull is of GdTaO4 (P2/c) and YTaO4 (P2/c), and lies 4 meV per atom below the end members in this structure, from which the mixing energy is taken.", "The cell's spins were started in the antiferromagnetic order that was found for GdTaO4. No other start was tried, so a lower state may exist, and a real alloy's spins may be disordered. The mixing energy is taken from each end member's own lowest state, which for YTaO4 has no moments.", "The search for the arrangement kept half of the Y atoms on the sites of each direction of spin, as a random alloy has them on average.", "The structure is the supercell's average, in GdTaO4's symmetry, and the atoms lie up to 0.03 Å from its sites. A learned potential took the relaxation's first steps, and DFT finished it.", "The formation energy is relative to ferromagnetic hcp Gd, hcp Y (ferromagnetic in r²SCAN, unlike the real metal; the moments lower it by about 40 meV per atom), bcc Ta and O₂ molecules."], "on_the_method": {"known_error": "In our tests on 35 oxides of early transition metals to which it gave over 4 eV, HSE06's gap was always wider than the measured one, mostly an edge of absorption, by 1.0 eV on average."}}, "run_times": {"this_property": ["r²SCAN single point, 10 runs: from 6 s (12 atoms, 60 k-points, spin-polarised) to 31 s (12 atoms, 288 k-points, spin-polarised) on 4 vCPUs (AMD EPYC), summing to 2.5 min.", "r²SCAN single point, 8 runs (spin-polarised): from 7 s (24 atoms, 30 k-points, light settings) to 9.3 min (96 atoms, 48 k-points) on 16 vCPUs, summing to 10 min.", "r²SCAN relaxation, 2 runs (12 atoms, 6 steps): 13 s (75 k-points) and 34 s (60 k-points, spin-polarised) on 4 vCPUs.", "r²SCAN relaxation (96 atoms, 8 k-points, spin-polarised, 5 steps): 4.7 min on 16 vCPUs (Intel Xeon).", "r²SCAN single point with band energies, 6 runs (12 atoms): from 8 s (75 k-points, bands at 27 k-points) to 1.9 min (288 k-points, bands at 27 k-points, spin-polarised) on 4 vCPUs, summing to 4.0 min.", "r²SCAN single point with band energies, 3 runs: from 10 s (12 atoms, 75 k-points, bands at 110 k-points) to 30 min (96 atoms, 48 k-points, bands at 49 k-points, spin-polarised) on 16 vCPUs, summing to 46 min.", "r²SCAN+SOC single point with band energies (12 atoms, 45 k-points, bands at 13 k-points): 3.8 min on 4 vCPUs (Intel Xeon 6975P-C).", "The learned potential PET-MAD, first guess at the structure, which DFT may not use (12 atoms): 16 s on 4 vCPUs (Intel Xeon).", "The learned potential PET-OMat, relaxations of the shaken end members, with the choice of their supercell (96 atoms): 29 s on 4 vCPUs (Intel Xeon).", "icet and the learned potential PET-OMat, search for a special quasirandom structure, and its relaxation to start DFT from, 2 runs (96 atoms): 25 to 37 s each on 4 vCPUs.", "HSE06 single point with band energies (96 atoms, 4 k-points, bands at 1 k-point, spin-polarised): 5.2 min on 32 vCPUs (Intel Xeon).", "Together these used 20 vCPU-hours.", "Of these, the runs added for a random alloy's supercell (methods run: r²SCAN, a learned potential, HSE06) used 20 vCPU-hours.", "A calculation may also rest on runs that weren't added for it.", "Its runs, timed or not, include those on its pure end members."]}}